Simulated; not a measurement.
{"formula": "YCo4Zn", "space_group": "F-43m", "property": "electric field gradients and quadrupole couplings", "method": {"name": "r²SCAN", "program": "dft", "known_error": "In our tests on 74 crystals, none a known magnet or with a U, 83 quadrupole couplings lay typically 10% from the measured ones, but small ones can be far off, and in four salts with nearly degenerate d orbitals Fe's Mössbauer splittings were mostly 1.6 to 3 times too large."}, "notes": ["The gradients are for atoms at rest. Vzz is the tensor's principal value of largest size. A coupling is the size of eQVzz/h, for the isotope's tabulated quadrupole moment Q (Stone, IAEA, INDC(NDS)-0833, 2021).", "The gradients are those of the magnetic state, whose order, uneven filling of the orbitals or slight distortion can give a site a gradient or an asymmetry that the structure's symmetry forbids. Where it makes a site's atoms differ, the largest is given. An NQR line leaves out the hyperfine field of that order, which would split it.", "The remaining notes are on the crystal's structure and ground state.", "r²SCAN puts the magnetic metals Cr, Fe and Co too low in energy beside many of their compounds, so one that has been made can seem unstable, most of all where that element is among its competing phases.", "r²SCAN can give a metal moments that are too large, or that the real one lacks, and can choose the wrong order."], "values": {"sites": {"Y": {"Vzz_1e21_V_per_m2": 0.0}, "Co": {"Vzz_1e21_V_per_m2": -3.02, "asymmetry": 0.0, "Vzz_axis": "along ⟨111⟩", "isotope": "59Co", "quadrupole_coupling_size_MHz": 30.7, "highest_NQR_line_MHz": 6.58}, "Zn": {"Vzz_1e21_V_per_m2": 0.0}}}, "structure": {"cell": {"a": 6.925}, "sites": [["Y", "4a", 0, 0, 0], ["Co", "16e", 0.6249, 0.6249, 0.6249], ["Zn", "4c", 0.25, 0.25, 0.25]], "relaxed_in": "r²SCAN", "starting_structure": "a calculated one from the Alexandria database"}, "ground_state": {"method": "r²SCAN", "program": "dft", "energy_above_hull_meV_per_atom": 102, "magnetic_order": "ferromagnetic"}, "notes_on_the_results": {"notes": ["Among the atoms of Co, Vzz lies along 4 different directions.", "By Löwdin's projections, Co's d orbitals hold 7.80 electrons, and dxy + dx²−y² − (dxz + dyz)/2 − dz² is +0.16, with z along the axis of Vzz. These counts move charge from anions to cations, so they compare only between sites with like neighbours, and to about 0.03 electron. A positive imbalance makes Vzz more positive, but uneven p orbitals, which aren't counted, often outweigh it."]}, "run_times": {"this_property": ["r²SCAN single point with electric field gradients (6 atoms, 17×17×17 k-mesh, spin-polarised): 28 s on 16 vCPUs (AMD EPYC).", "r²SCAN single point with electric field gradients (6 atoms, 13×13×13 k-mesh, spin-polarised): 62 s on 4 vCPUs (AMD EPYC).", "r²SCAN single point (6 atoms, 10×10×10 k-mesh, spin-polarised): 36 s on 4 vCPUs (AMD EPYC).", "Together these used 14 vCPU-minutes."]}}